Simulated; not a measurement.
{"formula": "SrPdNpO6", "space_group": "P-31c", "property": "relaxed structure and formation energy", "method": {"name": "r²SCAN", "program": "dft", "known_error": "On compounds of Pa to Cm in our tests, with or without rVV10, it missed over 50 measured formation enthalpies by 0.07 to 0.08 eV per atom and 147 volumes by 2.2% on average."}, "notes": ["A learned potential took the relaxation's first steps, and DFT finished it. No distortion of lower symmetry was looked for, except any that an order of spins or orbitals brings, so the crystal may be unstable against one.", "The values with spin–orbit coupling rest on a further run, with no atom moved and the spins started along c. All the others leave it out. With Pa to Cm we haven't tested the coupling's effect on the formation energy against measurement, and it can differ much between functionals and between programs.", "The hull is built from a list of measured and predicted phases of these elements, in the same method. Most of those were relaxed by a learned potential and then loosely by DFT, which in a few left the potential's cell as it was.", "In our tests the cohesive energies of 22 transition metals missed by 0.4 eV per atom on average, and a compound carries its elements' errors in proportion.", "In our tests the cohesive energies of Th to Cm missed by up to 1 eV per atom.", "Our list of phases has no other structure of this formula, so none was compared.", "A partly filled 5f shell has several states in r²SCAN, and a calculation can end in one that is up to 0.1 eV per atom above the lowest, with another gap and another ranking of the magnetic orders.", "The moments on neptunium are the spins alone, without the orbital moment, which opposes the spin and is usually as large or larger. The real moments on neptunium, and their order, may be quite different, or they may vanish.", "Neptunium has no stable isotope, so this crystal is radioactive.", "With spin–orbit coupling a gap in r²SCAN is usually too narrow, so it needn't be nearer the real one than the gap without.", "r²SCAN can choose the wrong magnetic order, or give one to a crystal that really has none."], "caution": "Some of these results are doubtful; see the notes after them.", "structure": {"cell": {"a": 5.318, "c": 10.973}, "sites": [["Sr", "2b", 0, 0, 0], ["Pd", "2c", "1/3", "2/3", 0.25], ["Np", "2d", "2/3", "1/3", 0.25], ["O", "12i", 0.0083, 0.366, 0.1476]], "relaxed_in": "r²SCAN", "before_relaxation": {"source": "a calculated one from the Alexandria database", "space_group": "P-31c", "cell": {"a": 5.371, "c": 11.105}, "sites": [["Sr", "2b", 0, 0, 0], ["Pd", "2c", "1/3", "2/3", 0.25], ["Np", "2d", "2/3", "1/3", 0.25], ["O", "12i", 0.005, 0.3653, 0.147]]}}, "values": {"formation_energy_eV_per_atom": -2.286, "energy_above_hull_meV_per_atom": 48, "cohesive_energy_eV_per_atom": 5.32, "band_gap_eV": 1.53, "gap_is_direct": false, "least_direct_gap_eV": 1.56, "density_g_per_cm3": 6.51, "volume_Å3_per_atom": 14.93, "magnetic_order": "ferromagnetic", "kind_of_order_is_decided_in_this_method": false, "net_moment_μB_per_formula_unit": 1.0, "formation_energy_with_spin_orbit_eV_per_atom": -2.322, "band_gap_with_spin_orbit_eV": 1.37, "dimensions_of_bonding": 3, "is_polar": false, "nearest_neighbours_Å": {"Pd–O": 2.01, "Np–O": 2.07, "Sr–O": 2.52}, "neighbours": {"Sr": "6 O at 2.52 Å [SrO₆ octahedron, angles 83 to 97°]", "Pd": "6 O at 2.01 Å [PdO₆ octahedron, angles 84 to 93°]", "Np": "6 O at 2.07 Å [NpO₆ octahedron, angles 81 to 93°]", "O": "1 Pd at 2.01 Å, 1 Np at 2.07 Å and 1 Sr at 2.52 Å"}, "shortest_distances_of_other_pairs_Å": {"Pd–Np": 3.07}, "lowest_mixture_of_other_formulas": [{"formula": "SrNpO4", "space_group": "Pbcm", "share_of_atoms": 0.667, "formation_energy_eV_per_atom": -3.276, "structure_is_by_analogy": true}, {"formula": "PdO2", "space_group": "Pnnm", "share_of_atoms": 0.333, "formation_energy_eV_per_atom": -0.449, "structure_is_by_analogy": true}], "energy_above_that_mixture_meV_per_atom": 48}, "notes_on_the_results": {"notes": ["The lowest orders that were compared lie within 1 meV per magnetic atom of each other, so in this method the crystal would order only below about 10 K, if at all, unless other pairs of spins couple more strongly.", "Through its 6 O, Sr shares corners with 6 Pd and 6 Np. Through its 6 O, Pd shares edges with 3 Np, and corners with 6 Sr. Through its 6 O, Np shares edges with 3 Pd, and corners with 6 Sr.", "The formation energy is relative to fcc Sr (ferromagnetic in r²SCAN, unlike the real metal; the moments lower that metal by about 8 meV per Sr atom), fcc Pd (ferromagnetic in r²SCAN, unlike the real metal; the moments lower that metal by about 10 meV per Pd atom), α-Np and O₂ molecules.", "The magnetic order is undecided, since the lowest states are too close to rank with confidence.", "The band gap is indirect, from M to Γ. Both edges of the gap belong to the majority spin. The least direct gap within one spin lies at M. r²SCAN puts the filled 5f levels of neptunium too high and the empty ones too low, so the real gap may be much wider than r²SCAN's, as it was by 1.5 to 2 eV in our tests of three dioxides."]}, "run_times": {"relaxation_and_ground_state": ["The learned potential PET-OMat, first guess at the structure, which DFT may not use (18 atoms): 9 s on 4 vCPUs (AMD EPYC).", "r²SCAN single point, 4 runs (18 atoms): from 11 s (32 k-points, light settings) to 55 s (48 k-points, spin-polarised) on 4 vCPUs (Intel Xeon), summing to 2.0 min.", "r²SCAN single point, 12 runs (spin-polarised): from 14 s to 72 s (both of those: 36 atoms, 16 k-points, light settings) on 16 vCPUs, summing to 7.4 min.", "r²SCAN relaxation (18 atoms, 48 k-points, spin-polarised, 4 steps): 36 s on 16 vCPUs (Intel Xeon).", "r²SCAN single point with band energies, 2 runs (18 atoms, 196 k-points, spin-polarised): 37 s (bands at 33 k-points) and 44 s (bands at 36 k-points) on 16 vCPUs (Intel Xeon).", "r²SCAN single point with band energies (18 atoms, 32 k-points, bands at 10 k-points, spin-polarised): 53 s on 4 vCPUs (Intel Xeon).", "r²SCAN+SOC single point with band energies, 2 runs (18 atoms, 32 k-points): 2.4 min (bands at 10 k-points) and 7.5 min (with a search for the band edges over many further k-points) on 16 vCPUs (Intel Xeon).", "Together these used 5.4 vCPU-hours."]}}